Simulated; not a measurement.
{"formula": "Li3CeTh2Se6", "space_group": "C2/m", "property": "magnetic ground state among collinear orders", "method": {"name": "r²SCAN", "program": "dft", "known_error": "On compounds of Ce, Yb and the actinides in our tests, it told rightly whether a magnet has a net moment or is an antiferromagnet in 29 of 41, and gave moments to 30 of 43 that have no magnetic order. Its competing phases and elements may have used any of our builds. Put on one zero, their energies agreed within 0.13 meV per atom in nine of ten, but about one magnetic run in fifty ended in another state."}, "notes": ["The moments are spins alone, and a site's is that within a sphere whose radius is about 0.4 of its atom's shortest bond.", "The values with spin–orbit coupling rest on a further run, with no atom moved and the spins started along c. All the others leave it out. A small change in Ce's spin doesn't show that the coupling matters little.", "r²SCAN leaves the 4f electron of trivalent Ce at the Fermi level, which can make an insulator a metal. A partly filled 4f shell has several states in r²SCAN, and a calculation can end in one that is up to 0.1 eV per atom above the lowest.", "r²SCAN can give a metal moments that are too large, or that the real one lacks, and can choose the wrong order.", "The moment on Ce is the spin alone, without the orbital moment, which opposes the spin and is usually larger."], "caution": "Some of these results are doubtful; see the notes after them.", "structure": {"cell": {"a": 7.176, "b": 12.419, "c": 7.051, "beta": 109.84}, "sites": [["Li", "2a", 0, 0, 0], ["Li", "4g", 0, 0.3332, 0], ["Ce", "2d", 0, 0.5, 0.5], ["Th", "4h", 0, 0.1661, 0.5], ["Se", "4i", 0.2501, 0, 0.768], ["Se", "8j", 0.2418, 0.17, 0.2351]], "relaxed_in": "r²SCAN", "starting_structure": "a calculated one from the Alexandria database"}, "values": {"magnetic_order": "antiferromagnetic", "kind_of_order_is_decided_in_this_method": true, "net_moment_μB_per_formula_unit": 0.0, "site_moments_μB": {"Ce": [1.1, -1.1]}, "with_spin_orbit": {"sizes_of_spin_moments_μB": {"Ce": 1.08}}, "without_it_on_the_same_k_points": {"sizes_of_spin_moments_μB": {"Ce": 1.09}}, "list_of_orders": [{"order": "the ground state's order (spins opposed in all of the Ce–Ce pairs at 7.05 Å, all at 7.16 Å and half at 7.19 Å)", "energy_meV_per_magnetic_atom": -35}, {"order": "spins opposed in none of the Ce–Ce pairs at 7.05 Å, all at 7.16 Å and half at 7.19 Å", "energy_meV_per_magnetic_atom": -30}, {"order": "spins opposed in none of the Ce–Ce pairs at 7.05 Å, none at 7.16 Å and all at 7.19 Å", "energy_meV_per_magnetic_atom": -3.1}, {"order": "spins opposed in all of the Ce–Ce pairs at 7.05 Å, none at 7.16 Å and all at 7.19 Å", "energy_meV_per_magnetic_atom": -1.2}, {"order": "parallel spins", "energy_meV_per_magnetic_atom": 0}]}, "ground_state": {"method": "r²SCAN", "program": "dft", "energy_above_hull_meV_per_atom": 72}, "notes_on_the_results": {"notes": ["By their coarse meshes of k-points, the list's energies can be several meV off.", "Spins are opposed in all of the Ce–Ce pairs at 7.05 Å and in 2/3 at 7.17 Å. The spins form alternating (1 1 −1) layers, 5.3 Å apart. With its spins parallel, the net moment is 1.69 μB per formula unit, which counts the spin outside the spheres too.", "This is the lowest state found from seven collinear starts. The list's distances and energies, per Ce, are from rougher runs with fewer k-points, on the structure relaxed from parallel spins. With the two compared states relaxed and with the full k-points, this state lies 32 meV per Ce below parallel spins. The list leaves out further states, from +62 up."]}}